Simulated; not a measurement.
{"formula": "Li3TaO4", "space_group": "Pmn2_1", "property": "infrared spectrum", "method": {"name": "r²SCAN, from the harmonic vibrations at Γ and the Born charges", "program": "dft", "known_error": "In our tests of r²SCAN on 200 measured infrared and Raman lines of 41 crystals, half of the frequencies were within 1.6% and nine in ten within 7%, soft ones worst, but no intensity was compared with a measurement."}, "notes": ["By symmetry, the optical modes are 10A2, seen in Raman spectra alone; and 13A1 + 9B1 + 13B2, seen in both Raman and infrared spectra.", "Only a few kinds of bond are examined in naming a mode's motion, so it may also stretch others.", "The lines are at their harmonic, transverse frequencies. Stability away from Γ wasn't calculated. Intensities are areas, averaged over directions and for a mole of the formula as it's written. A relative one has the largest as 100, and is null where symmetry forbids the line. Brackets give the direction of the field that is absorbed. Only the main shares of the kinetic energy are given.", "The values leave out spin–orbit coupling.", "The remaining notes are on the crystal's structure and ground state.", "In a wide-gap oxide of Ti, V, Nb, Ta, Mo or W, the gap in r²SCAN is typically 0 to 15% below the measured edge of absorption, by our tests."], "caution": "Some of these results are doubtful; see the notes after them.", "structure": {"cell": {"a": 6.51, "b": 5.605, "c": 4.895}, "sites": [["Li", "2a", 0, 0.187, 0], ["Li", "4b", 0.2456, 0.3397, 0.4984], ["Ta", "2a", 0, 0.8366, 0.5053], ["O", "2a", 0, 0.1542, 0.3977], ["O", "2a", 0, 0.8344, 0.8848], ["O", "4b", 0.2355, 0.6758, 0.3968]], "relaxed_in": "r²SCAN", "starting_structure": "a calculated one from the Alexandria database"}, "values": {"infrared_active_lines": 35, "strongest_line_cm-1": 712, "its_intensity_km_per_mol": 786, "total_intensity_km_per_mol": 4342, "highest_polar_longitudinal_frequency_cm-1": 859, "lines": [{"frequency_cm-1": 92, "symmetry": "A2", "relative_intensity": null, "raman_active": true, "kinetic_energy": "Ta 81%, O 17%", "motion": "shifts TaO₄ groups"}, {"frequency_cm-1": 100, "symmetry": "A1 (∥ c)", "relative_intensity": 0, "raman_active": true, "kinetic_energy": "Ta 84%", "motion": "shifts TaO₄ groups"}, {"frequency_cm-1": 109, "symmetry": "B2 (∥ b)", "relative_intensity": 0, "raman_active": true, "kinetic_energy": "Ta 86%", "motion": "shifts TaO₄ groups"}, {"frequency_cm-1": 206, "symmetry": "A2", "relative_intensity": null, "raman_active": true, "kinetic_energy": "O 77%, Li 21%", "motion": "turns TaO₄ groups"}, {"frequency_cm-1": 244, "symmetry": "A1 (∥ c)", "relative_intensity": 0, "raman_active": true, "kinetic_energy": "O 78%, Li 21%", "motion": "turns TaO₄ groups"}, {"frequency_cm-1": 245, "symmetry": "B1 (∥ a)", "relative_intensity": 0, "raman_active": true, "kinetic_energy": "O 69%, Li 22%"}, {"frequency_cm-1": 247, "symmetry": "A2", "relative_intensity": null, "raman_active": true, "kinetic_energy": "O 87%", "motion": "turns TaO₄ groups"}, {"frequency_cm-1": 251, "symmetry": "B2 (∥ b)", "relative_intensity": 0, "raman_active": true, "kinetic_energy": "O 77%, Li 20%", "motion": "turns TaO₄ groups"}, {"frequency_cm-1": 273, "symmetry": "B1 (∥ a)", "relative_intensity": 0, "raman_active": true, "kinetic_energy": "O 75%, Li 17%"}, {"frequency_cm-1": 292, "symmetry": "A1 (∥ c)", "relative_intensity": 1, "raman_active": true, "kinetic_energy": "O 54%, Ta 23%, Li 23%", "motion": "bends TaO₄ groups"}, {"frequency_cm-1": 300, "symmetry": "B2 (∥ b)", "relative_intensity": 0, "raman_active": true, "kinetic_energy": "O 55%, Li 30%"}, {"frequency_cm-1": 301, "symmetry": "A2", "relative_intensity": null, "raman_active": true, "kinetic_energy": "O 65%, Li 35%"}, {"frequency_cm-1": 321, "symmetry": "B1 (∥ a)", "relative_intensity": 0, "raman_active": true, "kinetic_energy": "O 97%", "motion": "turns TaO₄ groups"}, {"frequency_cm-1": 323, "symmetry": "A1 (∥ c)", "relative_intensity": 6, "raman_active": true, "kinetic_energy": "Li 54%, O 46%"}, {"frequency_cm-1": 338, "symmetry": "B2 (∥ b)", "relative_intensity": 2, "raman_active": true, "kinetic_energy": "O 76%, Li 23%", "motion": "bends TaO₄ groups"}, {"frequency_cm-1": 361, "symmetry": "B2 (∥ b)", "relative_intensity": 15, "raman_active": true, "kinetic_energy": "Li 74%, O 26%"}, {"frequency_cm-1": 363, "symmetry": "A1 (∥ c)", "relative_intensity": 4, "raman_active": true, "kinetic_energy": "O 88%", "motion": "bends TaO₄ groups"}, {"frequency_cm-1": 371, "symmetry": "B1 (∥ a)", "relative_intensity": 0, "raman_active": true, "kinetic_energy": "O 83%, Li 15%", "motion": "bends TaO₄ groups"}, {"frequency_cm-1": 374, "symmetry": "A2", "relative_intensity": null, "raman_active": true, "kinetic_energy": "O 63%, Li 35%"}, {"frequency_cm-1": 381, "symmetry": "B2 (∥ b)", "relative_intensity": 2, "raman_active": true, "kinetic_energy": "O 82%, Li 15%", "motion": "bends TaO₄ groups"}, {"frequency_cm-1": 397, "symmetry": "A1 (∥ c)", "relative_intensity": 6, "raman_active": true, "kinetic_energy": "Li 58%, O 41%"}, {"frequency_cm-1": 407, "symmetry": "A2", "relative_intensity": null, "raman_active": true, "kinetic_energy": "Li 63%, O 37%"}, {"frequency_cm-1": 408, "symmetry": "A1 (∥ c)", "relative_intensity": 88, "raman_active": true, "kinetic_energy": "Li 69%, O 31%"}, {"frequency_cm-1": 408, "symmetry": "B1 (∥ a)", "relative_intensity": 28, "raman_active": true, "kinetic_energy": "Li 80%, O 20%"}, {"frequency_cm-1": 413, "symmetry": "A2", "relative_intensity": null, "raman_active": true, "kinetic_energy": "Li 62%, O 38%"}, {"frequency_cm-1": 423, "symmetry": "A1 (∥ c)", "relative_intensity": 0, "raman_active": true, "kinetic_energy": "Li 95%"}, {"frequency_cm-1": 427, "symmetry": "B1 (∥ a)", "relative_intensity": 15, "raman_active": true, "kinetic_energy": "Li 85%"}, {"frequency_cm-1": 427, "symmetry": "B2 (∥ b)", "relative_intensity": 0, "raman_active": true, "kinetic_energy": "Li 72%, O 28%"}, {"frequency_cm-1": 439, "symmetry": "A1 (∥ c)", "relative_intensity": 0, "raman_active": true, "kinetic_energy": "Li 70%, O 30%"}, {"frequency_cm-1": 455, "symmetry": "B2 (∥ b)", "relative_intensity": 1, "raman_active": true, "kinetic_energy": "Li 95%"}, {"frequency_cm-1": 458, "symmetry": "A2", "relative_intensity": null, "raman_active": true, "kinetic_energy": "Li 86%"}, {"frequency_cm-1": 462, "symmetry": "B1 (∥ a)", "relative_intensity": 0, "raman_active": true, "kinetic_energy": "Li 79%, O 21%"}, {"frequency_cm-1": 476, "symmetry": "B1 (∥ a)", "relative_intensity": 38, "raman_active": true, "kinetic_energy": "Li 92%"}, {"frequency_cm-1": 477, "symmetry": "B2 (∥ b)", "relative_intensity": 78, "raman_active": true, "kinetic_energy": "Li 71%, O 29%"}, {"frequency_cm-1": 481, "symmetry": "A1 (∥ c)", "relative_intensity": 1, "raman_active": true, "kinetic_energy": "Li 88%"}, {"frequency_cm-1": 491, "symmetry": "A2", "relative_intensity": null, "raman_active": true, "kinetic_energy": "Li 85%"}, {"frequency_cm-1": 491, "symmetry": "B2 (∥ b)", "relative_intensity": 3, "raman_active": true, "kinetic_energy": "Li 84%"}, {"frequency_cm-1": 707, "symmetry": "A1 (∥ c)", "relative_intensity": 91, "raman_active": true, "kinetic_energy": "O 90%", "motion": "stretches Ta–O antisymmetrically"}, {"frequency_cm-1": 712, "symmetry": "B1 (∥ a)", "relative_intensity": 100, "raman_active": true, "kinetic_energy": "O 88%", "motion": "stretches Ta–O antisymmetrically"}, {"frequency_cm-1": 716, "symmetry": "A1 (∥ c)", "relative_intensity": 0, "raman_active": true, "kinetic_energy": "O 88%", "motion": "stretches Ta–O antisymmetrically"}, {"frequency_cm-1": 717, "symmetry": "B2 (∥ b)", "relative_intensity": 2, "raman_active": true, "kinetic_energy": "O 90%", "motion": "stretches Ta–O antisymmetrically"}, {"frequency_cm-1": 753, "symmetry": "A2", "relative_intensity": null, "raman_active": true, "kinetic_energy": "O 87%", "motion": "stretches Ta–O antisymmetrically"}, {"frequency_cm-1": 757, "symmetry": "B2 (∥ b)", "relative_intensity": 67, "raman_active": true, "kinetic_energy": "O 88%", "motion": "stretches Ta–O antisymmetrically"}, {"frequency_cm-1": 840, "symmetry": "A1 (∥ c)", "relative_intensity": 0, "raman_active": true, "kinetic_energy": "O 100%", "motion": "stretches Ta–O symmetrically"}, {"frequency_cm-1": 848, "symmetry": "B2 (∥ b)", "relative_intensity": 0, "raman_active": true, "kinetic_energy": "O 98%", "motion": "stretches Ta–O symmetrically"}]}, "ground_state": {"method": "r²SCAN", "program": "dft", "energy_above_hull_meV_per_atom": 42, "magnetic_order": "none"}, "notes_on_the_results": {"notes": ["The second strongest line, at 707 cm⁻¹, is 91% as strong as the strongest, so a small error could make them change places.", "The Born charges, as means over directions and each element's atoms, are 1.07 for Li, 3.73 for Ta and −1.73 for O. A line's dipole needn't follow from the mean Born charges, since their principal values run from −3.11 to −1.01 for O.", "The remaining notes are on the crystal's structure and ground state.", "The crystal lies 42 meV per atom above another structure of this formula, a measured one (COD 2202041) in space group C2/c."]}, "run_times": {"this_property": ["r²SCAN DFPT Γ-point phonons, permittivity and Born charges with their ground state (16 atoms, 48 k-points, further k-points of its own for the field's response): 25 s on 16 vCPUs (Intel Xeon)."]}}